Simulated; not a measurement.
{"formula": "La3CoAl3Sn2", "space_group": "P-62m", "property": "relaxed structure and formation energy", "method": {"name": "r²SCAN", "program": "dft", "known_error": "On magnetic metals in our tests, it missed measured formation enthalpies by 0.08 eV per atom and volumes by 2% on average. Its competing phases and elements may have used any of our builds. Put on one zero, their energies agreed within 0.13 meV per atom in nine of ten, but about one magnetic run in fifty ended in another state."}, "notes": ["A learned potential took the relaxation's first steps, and DFT finished it. No distortion of lower symmetry was looked for, except any that an order of spins or orbitals brings, so the crystal may be unstable against one.", "The values with spin–orbit coupling rest on a further run, with no atom moved and the spins started along c. All the others leave it out.", "The hull is built from a list of measured and predicted phases of these elements, in the same method. Most of those were relaxed by a learned potential and then loosely by DFT, which in a few left the potential's cell as it was.", "In our tests the cohesive energies of 22 transition metals missed by 0.4 eV per atom on average, and a compound carries its elements' errors in proportion.", "The states at the Fermi level are averaged over about 0.1 eV.", "Our list of phases has no other structure of this formula, so none was compared.", "r²SCAN puts the magnetic metals Cr, Fe and Co too low in energy beside many of their compounds, so one that has been made can seem unstable, most of all where that element is among its competing phases. In our tests, the formation energies of CoSb, Co₂P, Zr₂Co, HfCo₂, FeGe, FeSi and Cr₃Si lay about 0.1 to 0.2 eV per atom above measured ones, but those of Pt's alloys with Cr or Fe (CrPt₃, FePt, FePt₃ and Fe₃Pt) lay about as far below. r²SCAN puts grey tin, the reference for Sn, about 0.1 eV per atom too far below white tin, the metal (against the real difference in Mehl et al., arXiv:2010.07168). So a metal's formation energy can be about 0.1 eV too high for each Sn atom, as our fit to measured intermetallics also finds, with a wide scatter. That changes its energy above the hull only where elemental Sn is a competing phase.", "r²SCAN can give a metal moments that are too large, or that the real one lacks, and can choose the wrong order."], "caution": "Some of these results are doubtful; see the notes after them.", "values": {"formation_energy_eV_per_atom": -0.592, "energy_above_hull_meV_per_atom": 121, "cohesive_energy_eV_per_atom": 4.35, "band_gap_eV": 0.0, "states_at_fermi_level_per_eV_per_atom": 0.41, "unenhanced_sommerfeld_coefficient_mJ_per_K2_per_mol_of_atoms": 0.97, "density_g_per_cm3": 5.96, "volume_Å3_per_atom": 24.59, "magnetic_order": "antiferromagnetic", "kind_of_order_is_decided_in_this_method": true, "net_moment_μB_per_formula_unit": 0.0, "formation_energy_with_spin_orbit_eV_per_atom": -0.594, "band_gap_with_spin_orbit_eV": 0.0, "states_at_fermi_level_with_spin_orbit_per_eV_per_atom": 0.41, "dimensions_of_bonding": 3, "is_polar": false, "nearest_neighbours_Å": {"Co–Al": 2.76, "La–Co": 2.89, "Al–Sn": 3.08}, "neighbours": {"La": "1 Co at 2.89 Å, 4 Sn at 3.25 Å and 4 Al at 3.37 Å", "Co": "6 Al at 2.76 Å and 3 La at 2.89 Å", "Al": "2 Co at 2.76 Å, 2 Al at 2.76 Å, 2 Sn at 3.08 Å and 4 La at 3.37 Å", "Sn": "3 Al at 3.08 Å and 6 La at 3.25 Å"}, "lowest_mixture_of_other_formulas": [{"formula": "La3Al2Sn2", "space_group": "Immm", "share_of_atoms": 0.778, "formation_energy_eV_per_atom": -0.762, "structure_is_from": "Alexandria"}, {"formula": "CoAl", "space_group": "Pm-3m", "share_of_atoms": 0.222, "formation_energy_eV_per_atom": -0.537, "structure_is_from": "the Materials Project"}], "energy_above_that_mixture_meV_per_atom": 121}, "structure": {"cell": {"a": 7.535, "c": 4.501}, "sites": [["La", "3f", 0.3832, 0, 0], ["Co", "1a", 0, 0, 0], ["Al", "3g", 0.7888, 0, 0.5], ["Sn", "2d", "1/3", "2/3", 0.5]], "relaxed_in": "r²SCAN", "before_relaxation": {"source": "a calculated one from the Alexandria database", "space_group": "P-62m", "cell": {"a": 7.498, "c": 4.505}, "sites": [["La", "3f", 0.3819, 0, 0], ["Co", "1a", 0, 0, 0], ["Al", "3g", 0.7873, 0, 0.5], ["Sn", "2d", "1/3", "2/3", 0.5]]}}, "notes_on_the_results": {"notes": ["The formation energy is relative to double hcp La, ferromagnetic fcc Co (lower in r²SCAN than its usual form), fcc Al and grey Sn.", "In its magnetic order, a distortion shifts atoms by up to 0.06 Å, which is averaged out in the structure that is given."]}, "run_times": {"relaxation_and_ground_state": ["The learned potential PET-OMat, first guess at the structure, which DFT may not use (9 atoms): 9 s on 4 vCPUs (AMD EPYC).", "r²SCAN single point, 7 runs: from 11 s (9 atoms, 200 k-points, light settings) to 44 s (9 atoms, 539 k-points, spin-polarised) on 4 vCPUs (Intel Xeon), summing to 3.0 min.", "r²SCAN single point, 7 runs (spin-polarised): from 15 s (9 atoms, 576 k-points) to 77 s (36 atoms, 144 k-points) on 16 vCPUs, summing to 4.0 min.", "r²SCAN relaxation, 3 runs (spin-polarised): from 13 s (9 atoms, 200 k-points, 5 steps) to 69 s (36 atoms, 50 k-points, 6 steps) on 16 vCPUs, summing to 1.8 min.", "r²SCAN single point with band energies (36 atoms, 144 k-points, bands at 97 k-points, spin-polarised): 3.8 min on 16 vCPUs (AMD EPYC).", "r²SCAN single point with density of states (36 atoms, 24 k-points, 192-point k-mesh for the density of states, spin-polarised): 3.0 min on 16 vCPUs (Intel Xeon).", "r²SCAN+SOC single point with density of states (36 atoms, 24 k-points, 192-point k-mesh for the density of states): 4.9 min on 16 vCPUs (AMD EPYC).", "Together these used 4.9 vCPU-hours."]}}